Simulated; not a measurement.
{"formula": "CsRb2Tl3Br6", "space_group": "C2/m", "property": "spin–orbit splittings at the band edges", "method": {"name": "r²SCAN with spin–orbit coupling", "program": "dft", "known_error": "In our tests on 11 semiconductors with no atom heavier than tellurium, r²SCAN's split-off energies were typically 5% under the measured ones (in Carrier and Wei, arXiv:cond-mat/0403409), while its gaps are usually too narrow, and its spin splittings have had only one test against measurement (Sakano et al., arXiv:1205.3005)."}, "notes": ["The bands, and so the gap, were made self-consistent with spin–orbit coupling, with no atom moved.", "The crystal has an inversion, which with time reversal keeps every level twofold, so no band's spins are split.", "Coordinates of k are in the reciprocal axes of the conventional cell.", "The remaining notes are on the crystal's structure and ground state.", "Without spin–orbit coupling, the gap in r²SCAN+rVV10 of a halide of Tl or Pb is typically about 10% too narrow.", "With spin–orbit coupling a gap in r²SCAN+rVV10 is usually too narrow, so it needn't be nearer the real one than the gap without."], "values": {"r²SCAN_gap_without_the_coupling_eV": 3.52, "r²SCAN_gap_with_the_coupling_eV": 3.3, "valence_top_at": "zone-boundary point k = (0.5, 0.5, −0.5)", "conduction_bottom_at": "zone-boundary point k = (1, 0, −0.5)", "valence_spin_splitting_meV": 0, "valence_spin_splitting_coefficient_α_eV_Å": 0, "conduction_spin_splitting_meV": 0, "conduction_spin_splitting_coefficient_α_eV_Å": 0}, "structure": {"cell": {"a": 20.854, "b": 4.802, "c": 9.601, "beta": 102.55}, "sites": [["Cs", "2a", 0, 0, 0], ["Rb", "4i", 0.3321, 0, 0.6604], ["Tl", "2c", 0, 0, 0.5], ["Tl", "4i", 0.3343, 0, 0.1649], ["Br", "4i", 0.1654, 0, 0.5929], ["Br", "4i", 0.1745, 0, 0.0882], ["Br", "4i", 0.4989, 0, 0.7329]], "relaxed_in": "r²SCAN+rVV10", "starting_structure": "a calculated one from the Alexandria database"}, "ground_state": {"method": "r²SCAN+rVV10", "program": "dft", "energy_above_hull_meV_per_atom": 34, "magnetic_order": "none"}, "notes_on_the_results": {"notes": ["Without the coupling, the valence edge at the zone-boundary point k = (0.5, 0.5, −0.5) has three levels within 276 meV. With it, the second pair of levels there lies 252 meV lower than the first, and the third 276 meV lower. The closest fit to one threefold level has a split-off energy of 22 meV. That doesn't count as a value, since unrelated levels can fit so small an energy by chance.", "Without the coupling, the conduction edge isn't a threefold level that lies clear of the other bands, so it gets no split-off energy."]}, "run_times": {"this_property": ["r²SCAN single point, 2 runs (12 atoms): 11 s (25 k-points) and 29 s (96 k-points) on 4 vCPUs (Intel Xeon).", "r²SCAN single point with band energies, 2 runs (12 atoms, 25 k-points): 11 s (bands at 75 k-points) and 15 s (bands at 39 k-points) on 16 vCPUs (Intel Xeon).", "r²SCAN single point with band energies (12 atoms, 25 k-points, bands at 15 k-points): 18 s on 4 vCPUs (Intel Xeon).", "r²SCAN+SOC single point with band energies (12 atoms, 25 k-points, with a search for the band edges over many further k-points): 7 s on 16 vCPUs (AMD EPYC).", "Together these used 13 vCPU-minutes."]}}